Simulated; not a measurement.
{"formula": "FeAlO(PO4)", "space_group": "P2_1/c", "property": "surface energy and band edges", "of": {"face": "(0 1 0)", "termination": "O, with O at 0.70 Å and P at 1.21 Å beneath it as cut"}, "method": {"name": "r²SCAN+U (U = 2.5 eV on Fe) on a slab", "program": "dft"}, "notes": ["Those differ slightly, which adds to the error of any difference between the runs, and can by itself fail a check.", "The cut isn't flat, but goes round some atoms.", "The cut breaks 5.1 Al–O (1.76 Å) and 5.1 Fe–O (2.19 Å) bonds per nm², for the two new faces together.", "In the slab, the orbitals that have a U started from the crystal's own filling. The free atoms were slightly shaken. The outer ions' other fillings weren't searched, and one may lie lower.", "The slab is bare and stoichiometric. A learned potential (PET-OMat) chose its cut and starting positions, from which r²SCAN+U relaxed it.", "The remaining notes are on the crystal's structure and ground state.", "In our tests on oxides, the gap in r²SCAN with a U missed measured ones by 0.5 eV on average, and was about as often too wide as too narrow.", "r²SCAN+U can choose the wrong magnetic order, or give one to a crystal that really has none."], "caution": "Some of these results are doubtful; see the notes after them.", "values": {"surface_energy_J_per_m2": null, "ionisation_energy_eV": null, "electron_affinity_eV": null}, "structure": {"cell": {"a": 7.137, "b": 10.545, "c": 5.499, "beta": 98.01}, "sites": [["Fe", "4e", 0.0179, 0.1445, 0.1064], ["Al", "4e", 0.3578, 0.174, 0.5533], ["P", "4e", 0.2218, 0.5975, 0.9317], ["O", "4e", 0.0878, 0.6801, 0.0596], ["O", "4e", 0.1205, 0.5492, 0.683], ["O", "4e", 0.2689, 0.2221, 0.2554], ["O", "4e", 0.2837, 0.0173, 0.5961], ["O", "4e", 0.3954, 0.6757, 0.8899]], "relaxed_in": "r²SCAN+U (U = 2.5 eV on Fe)", "starting_structure": "a calculated one from the Materials Project", "slab": {"atoms": 32, "thickness_A": 10.5, "surface_cell": {"a": 5.5, "b": 7.14, "gamma": 98.0}}}, "ground_state": {"method": "r²SCAN+U", "program": "dft", "energy_above_hull_meV_per_atom": 0, "magnetic_order": "antiferromagnetic", "kind_of_order_is_decided_in_this_method": false}, "notes_on_the_results": {"notes": ["The slab, or the cell that it's set against, may not have kept the crystal's state of spins and orbitals. So its figures are unreliable, and none is given as a value.", "The remaining notes are on the crystal's structure and ground state.", "The magnetic order is undecided, since the lowest states are too close to rank with confidence.", "The gap depends on the order: in r²SCAN+U and on the same k-points, another state, with a net moment of 4.0 μB per formula unit, has a gap that is 0.15 eV narrower."], "on_the_method": {"known_error": "None applies, since it gives no value."}}, "run_times": {"this_property": ["The learned potential PET-OMat, first guess at the structure, which DFT may not use (32 atoms): 15 s on 4 vCPUs (AMD EPYC).", "The learned potential PET-OMat, screening and relaxations of candidate slabs, 4 runs: from 2.3 min (at most 96 atoms, 1 face) to 11 min (at most 96 atoms, 12 faces) on 16 vCPUs, summing to 23 min.", "r²SCAN+U relaxation in a fixed cell, 9 runs (spin-polarised): from 59 s (32 atoms, 30 k-points, 6 steps) to 5.1 min (96 atoms, 6 k-points, cell with vacuum, 6 steps) on 16 vCPUs (AMD EPYC), summing to 20 min.", "r²SCAN+U single point, 13 runs (spin-polarised): from 17 s (32 atoms, 32 k-points) to 1.8 min (96 atoms, 6 k-points, cell with vacuum) on 16 vCPUs (AMD EPYC), summing to 11 min.", "r²SCAN+U single point with band energies, 5 runs (spin-polarised): from 13 s (32 atoms, 20 k-points, bands at 1 k-point) to 4.6 min (96 atoms, 8 k-points, bands at 22 k-points, cell with vacuum) on 16 vCPUs (AMD EPYC), summing to 11 min.", "HSE06 single point (32 atoms, 20 k-points, spin-polarised): 75 s on 16 vCPUs (AMD EPYC).", "HSE06 single point, unfinished, 2 runs (64 atoms, spin-polarised, cell with vacuum): 6.3 h (6 k-points) and 6.3 h (4 k-points) on 16 vCPUs (AMD EPYC).", "HSE06 single point (32 atoms, 6 k-points, spin-polarised, cell with vacuum): 19 min on 16 vCPUs (AMD EPYC).", "r²SCAN+U relaxation in a fixed cell, with its SCF unconverged (64 atoms, 6 k-points, spin-polarised, cell with vacuum): 11 min on 16 vCPUs (AMD EPYC).", "r²SCAN+U relaxation in a fixed cell (64 atoms, 6 k-points, spin-polarised, cell with vacuum, 7 steps): 32 min on 32 vCPUs (AMD EPYC).", "Together these used 243 vCPU-hours.", "These runs were for 4 cuts of its faces together."]}}